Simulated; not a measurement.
{"what": "Modifying a surface, as before an etch: O replaced by 2 Br, on bare bixbyite Y₂O₃(111)", "coverage": "3 exchanges in the cell, which is 1.5 per nm², or 3 for each (1×1) cell of the unreconstructed face", "series": "The coverage changes, through 1, 3, 6, 9 and 12 in the cell.", "method": "Plane-wave PAW DFT in our DFT code, with a smooth cutoff centred on 570 eV, a Γ-centred 2×2 mesh, a dipole correction, and Gaussian smearing of 0.02 eV, extrapolated to zero. Slabs and gases were relaxed in r²SCAN+rVV10. RPBE, rev-vdW-DF2 and HSE06 are single points on the r²SCAN+rVV10 structures and lattice, and of those only rev-vdW-DF2 has dispersion. The cell keeps the untreated lattice, so a modified layer can be strained. Energies have no zero-point, thermal or spin–orbit terms, and none is a barrier. Each slab's energy had a search for lower electronic states, spin-polarised ones included (a lighter one in HSE06). Each gas is the lowest of a few shapes, in each functional's own lowest spin, which needn't be the measured ground state.", "starting_surface": "Y₄₈O₇₂, over 194.0 Å². The slab was cut from the bulk crystal, with 3 trilayers, of which the lowest is held. Its back is bare and relaxed.", "search": "Basin hopping with short anneals, on the learned potentials PET-MAD-XS and PET-MAD-S (1.6), which have no spin, tried 8,330 structures, with the added atoms on the surface, in its bonds and beneath it. The lowest structures from other starting surfaces and with other added elements were also tried here, first on a learned potential. The surface's own atoms could move, but none was added or lost beyond the exchange, which fixes only the net composition. A structure didn't count if a molecule had come off, if two like added atoms had bonded, if one lay among the held atoms, or if it stood over 6 Å above the starting top. DFT calculated 16 of them and relaxed 9, with PET-MAD-S choosing the optimiser's steps. The lowest in this cell needn't be the real surface's form, nor one that it can reach.", "known_errors": "This surface's values haven't been checked against measurements. On elemental metals, r²SCAN+rVV10 overbound 14 measured adatoms by a mean 12% of their bonds (0.41 eV), and RPBE erred by 5%. Against nine measured enthalpies of reactions among main-group gases, the bare electronic energies were off by a mean 2% (0.16 eV) in r²SCAN+rVV10, 8% in RPBE, 5% in rev-vdW-DF2 and 2% in HSE06. Against four of tungsten's fluorides, which also lack spin–orbit coupling, r²SCAN+rVV10 overbound by a mean 7% (0.9 eV). Removal energies haven't been checked against measurements, and aren't etch rates. They can jump by several eV between coverages, with how well the hole heals. Of about 1,600 whose remaining atoms another calculation also reached, a fifth were over 10% lower with the rest in its lowest known form. RPBE's removal energies can be far below the others'. In one test each on Si, TiN and HfO₂, relaxing the slabs in RPBE at its own volume raised them by 1, 5 and 19% (up to 0.65 eV), which closed under a fifth of that difference. A second search, twice as hard and from another seed, ended over 0.05 eV a cell above or below the first in 3 of 78 plain overlayers, and in 33 of 76 rebuilt layers. Those 33 differed by a median 3% of the mean reaction energy (0.04 eV), and four by over 10%. On the same structures and one k-point, VASP differed from our DFT code by a mean 0.7% in both 173 reaction energies (0.01 eV) and 100 removal energies (0.03 eV).", "lowest_structure_in_r²SCAN+rVV10": "The added atoms lie on the surface, and break none of its back bonds.", "reaction_energies_eV (negative is downhill)": [{"reaction": "O(surface) + 2 HBr(g) → 2 Br(surface) + H₂O(g)", "mean_from_the_starting_surface": {"r²SCAN+rVV10": -3.87, "RPBE": -2.84, "rev-vdW-DF2": -3.45, "HSE06": -3.53}, "methods_on_its_sign": "they agree", "mean_from_1_to_3_in_the_cell": {"r²SCAN+rVV10": -3.78, "RPBE": -2.76, "rev-vdW-DF2": -3.37, "HSE06": -3.44}}, {"reaction": "O(surface) + Br₂(g) → 2 Br(surface) + 1/2 O₂(g)", "mean_from_the_starting_surface": {"r²SCAN+rVV10": -2.44, "RPBE": -1.43, "rev-vdW-DF2": -1.91, "HSE06": -2.0}, "methods_on_its_sign": "they agree"}], "taking_off_an_atom": {"about": "The energy to take one atom of the surface into the gas, alone or with ligands from within 5 Å. PET-MAD-S ranked up to 12 unlike atoms that have enough within that reach, mostly with only their own and the nearest others, and DFT relaxed what the easiest of those left behind. That had no further search, so each value is an upper bound on its reaction's energy in this cell. A lone atom was taken from a modified site. Bonds and moves are net changes, since a like atom can drop into the hole. Only these products were tried.", "from_this_surface": [{"leaves_as": "YBr₃(g)", "its_unpaired_electrons_in_r²SCAN+rVV10": 0, "energy_eV": {"r²SCAN+rVV10": 8.34, "RPBE": 5.24, "rev-vdW-DF2": 7.61, "HSE06": 6.93}, "methods_on_the_sign": "they agree", "bonds_cut": {"Y–O": 3, "Y–Br": 6}, "its_ligands": "It had 3 of its 3 ligands already.", "atoms_tried": 4, "largest_move_of_the_rest_Å": 0.3}]}, "the_modified_layer": {"about": "All in r²SCAN+rVV10, as means over each group. For the surface's own atoms, two numbers are the values before and after the modification. Bonds are judged by distance. A back bond joins two of the starting surface's atoms, other than H and terminal groups, and counts as broken once it's 25% longer or another atom has gone into it. ICOHP (more negative for a stronger covalent bond, and not a bond energy) and the bond order ICOBI come from our DFT code's own, still provisional projection, and compare only between bonds of the same elements. Bader's charges are left out where their basins are in doubt. Löwdin's depend on the projection, and show only trends.", "added_atoms": [{"atoms": "6 Br, bonded to 3 Y", "height_over_those_Å": 2.0, "Bader_charge_e": -0.76, "Löwdin_charge_e": -0.31, "Br–Y": {"length_Å": 2.984, "range_Å": [2.91, 3.2], "ICOHP_eV": -2.18, "ICOBI": 0.34}}], "lowest_and_highest_added_atom_over_the_starting_top_Å": [0.99, 1.06], "mean_distance_to_the_nearest_like_added_atom_Å": {"Br": 3.74}, "the_surface's_atoms": [{"atoms": "9 Y, bonded to 1 Br of the added atoms", "rise_Å": 0.02, "Bader_charge_e": [2.19, 2.2], "change_of_Löwdin_charge_e": -0.04, "back_bonds_an_atom": {"before": 5.3, "kept": 5.0, "lost_in_the_exchange": 0.3}, "kept_back_bonds": {"to": "O", "length_Å": [2.263, 2.266], "ICOHP_eV": [-3.77, -3.71], "ICOBI": [0.513, 0.498]}}, {"atoms": "3 Y, bonded to 2 Br of the added atoms", "rise_Å": 0.1, "Bader_charge_e": [2.18, 2.18], "change_of_Löwdin_charge_e": -0.1, "back_bonds_an_atom": {"before": 5.0, "kept": 4.0, "lost_in_the_exchange": 1.0}, "kept_back_bonds": {"to": "O", "length_Å": [2.238, 2.224], "ICOHP_eV": [-3.95, -4.07], "ICOBI": [0.535, 0.551]}}, {"atoms": "1 Y, bonded to 3 Br of the added atoms", "rise_Å": -0.28, "Bader_charge_e": [2.21, 2.12], "change_of_Löwdin_charge_e": -0.21, "back_bonds_an_atom": {"before": 6.0, "kept": 3.0, "lost_in_the_exchange": 3.0}, "kept_back_bonds": {"to": "O", "length_Å": [2.388, 2.161], "ICOHP_eV": [-2.7, -4.72], "ICOBI": [0.338, 0.669]}}], "broken_back_bonds_in_the_cell": 0}, "levels_eV": {"about": "The edges are the highest filled and lowest empty levels on the mesh, from the vacuum over the top face. The whole slab's are often states of its untreated back, so the upper half's take only levels with a third or more of their weight above about the starting slab's middle, and can jump by 1 eV or more as a level crosses that share. They are a thin slab's, which may be surface states, and aren't the bulk's ionisation energy or electron affinity.", "edges": {"r²SCAN+rVV10": {"before": {"whole_slab": [-5.7, -2.19], "upper_half": [-5.7, -2.19]}, "after": {"whole_slab": [-6.72, -3.19], "upper_half": [-7.04, -2.47]}}, "HSE06": {"before": {"whole_slab": [-6.37, -1.99], "upper_half": [-6.37, -1.99]}, "after": {"whole_slab": [-7.4, -3.03], "upper_half": [-7.73, -2.03]}}}, "rise_of_the_vacuum_level_over_the_held_atoms'_potential": {"r²SCAN+rVV10": 1.04, "RPBE": 1.03, "rev-vdW-DF2": 0.94, "HSE06": 1.06}}, "other_structures": {"others_that_r²SCAN+rVV10_relaxed_to_within_0.01_to_0.2_eV_a_cell": 2, "some_with_other_sites_or_bonds (which needn't be the next lowest)": [{"r²SCAN+rVV10_energy_above_this_one_eV_a_cell": 1.1, "added_atoms": "6 Br bonded to 3 Y. Broken bonds of the surface's own: 2. New ones: 2."}]}, "structure": {"about": "Relaxed in r²SCAN+rVV10, in Cartesian Å, and without its 62 deepest atoms.", "cell": [[14.966, 0.0, 0.0], [-7.483, 12.961, 0.0], [0.0, 0.0, 28.0]], "added": ["Br 1.91 11.89 11.09", "Br -3.77 8.67 11.09", "Br 1.85 5.36 11.09", "Br 5.71 11.78 11.02", "Br -0.14 2.12 11.02", "Br -5.58 12.01 11.02"], "others": ["O 11.31 2.36 9.65", "O 7.26 8.61 9.65", "O 3.87 1.98 9.65", "O 9.39 5.23 9.52", "O 7.31 2.21 9.52", "O 5.74 5.52 9.52", "O 4.01 8.56 9.51", "O -2.08 5.20 9.51", "O -1.94 12.15 9.51", "Y 11.31 0.21 9.24", "Y 2.01 3.06 9.24", "Y 9.12 9.69 9.24", "Y 7.65 6.54 9.17", "Y 9.32 3.06 9.17", "Y 5.47 3.36 9.17", "Y -3.74 6.49 9.08", "Y 3.73 6.47 9.08", "Y 0.01 12.95 9.08", "Y 7.48 12.96 9.00", "Y 5.60 9.80 8.90", "Y -3.81 12.91 8.90", "Y -1.80 3.21 8.90", "Y -0.25 6.27 8.86", "Y 2.17 9.61 8.86", "Y -1.93 10.03 8.86", "O -1.87 7.82 8.55", "O 0.22 10.66 8.55", "O 1.64 7.44 8.55", "O 3.41 4.34 8.28", "O 9.53 7.83 8.28", "O 9.49 0.78 8.28", "O 3.78 11.16 8.26", "O 0.29 4.10 8.25", "O -4.08 10.66 8.25", "O 7.59 11.01 8.08", "O 13.21 0.88 8.08", "O 1.63 1.07 8.08", "O 7.40 6.33 7.01", "O 5.77 3.24 7.01", "O 9.26 3.38 7.01", "O 3.96 6.73 6.83", "O 11.33 6.16 6.83", "O 7.15 0.06 6.83", "O 5.49 9.46 6.68", "O 12.92 3.47 6.68", "O 4.02 0.03 6.68", "O -0.26 6.46 6.62", "O -1.76 9.95 6.62", "O 2.01 9.51 6.62", "Y 0.26 10.92 6.23", "Y 1.84 7.27 6.23", "Y -2.11 7.73 6.23", "Y 9.40 7.28 6.17", "Y 3.95 4.50 6.17", "Y 9.09 1.18 6.17"]}, "beyond_DFT": {"method": "The RPA is exact exchange and the random-phase approximation's correlation on PBEsol's orbitals, in our DFT code, as single points without spin on the r²SCAN+rVV10 structures, and rSE adds renormalised single excitations. The slabs have one shifted k-point, or 2×2 where that needed a large correction, and 10 Å or more of vacuum, and the response a cutoff of 200 eV, with our DFT code's own corrections for the mesh and that cutoff. A 2×2 mesh moved three such energies by at most 2%, and six with large corrections by 1 to 22% (about 0.02 eV at most). 400 eV moved three on Si(100) by about 1%. These values haven't been checked against measurements.", "k_mesh": "1×1", "reaction": "O(surface) + 2 HBr(g) → 2 Br(surface) + H₂O(g)", "mean_from_the_starting_surface_eV": {"RPA": -3.71, "RPA+rSE": -3.61}, "doubts": ["rSE may overbind on a metal with an empty d shell: against 13 measured adsorptions on TiO₂ it did so by a mean 29% (0.23 eV), where the plain RPA erred by 8%."]}, "run_times": ["r²SCAN+rVV10 relaxation of the starting surface in our DFT code, with other functionals' single points (120 atoms): 1,367 s on 16 vCPUs (Intel Xeon).", "r²SCAN+rVV10 relaxations of a gas in our DFT code, with other functionals' single points, 5 runs (2 to 4 atoms): 116 to 800 s each on 8 vCPUs (AMD EPYC).", "relaxations with the treatment undone, on the learned potential PET-MAD-S (1.6): 132 s on 16 vCPUs (Intel Xeon).", "HSE06 single points in our DFT code, from r²SCAN+rVV10's states (120 atoms): 60 s on one H200.", "basin hopping on the learned potentials PET-MAD-XS and PET-MAD-S (1.6), 2 runs (123 atoms): 1,302 to 2,269 s each on 16 vCPUs (AMD EPYC).", "r²SCAN+rVV10 relaxations of a coverage's candidates in our DFT code, with other functionals' single points (123 atoms): 2,304 s on 16 vCPUs (AMD EPYC).", "relaxations with a learned potential, and not DFT (123 atoms): 2 s on one shared H100.", "r²SCAN+rVV10 relaxations of the surfaces that products leave behind, in our DFT code, with other functionals' single points (119 atoms): 2,973 s on 16 vCPUs (Intel Xeon).", "HSE06 single points in our DFT code, from r²SCAN+rVV10's states (123 atoms): 112 s on one H100.", "the RPA on PBEsol's orbitals, in our DFT code, 3 runs (3 to 123 atoms): 14 to 107 s each on one H100.", "the RPA on PBEsol's orbitals, in our DFT code (2 atoms): 13 s on one H200."]}